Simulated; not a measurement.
{"formula": "Cu3Cr4(PO4)6", "space_group": "P-1", "property": "relaxed structure and formation energy", "method": {"name": "r²SCAN+U (U = 1 eV on Cr)", "program": "dft", "known_error": "On oxides and halides with a U in our tests, it missed measured formation enthalpies by 0.03 eV per atom and volumes by 1% on average. Its competing phases and elements may have used any of our builds. Put on one zero, their energies agreed within 0.13 meV per atom in nine of ten, but about one magnetic run in fifty ended in another state."}, "notes": ["A learned potential took the relaxation's first steps, and DFT finished it. No distortion of lower symmetry was looked for, except any that an order of spins or orbitals brings, so the crystal may be unstable against one.", "The hull is built from a list of measured and predicted phases of these elements, in the same method. Most of those were relaxed by a learned potential and then loosely by DFT, which in a few left the potential's cell as it was.", "The energies of the metals with a U, and of O₂, F₂ and Cl₂, each have a shift that is fitted to measured formation enthalpies.", "A label such as Cu1 counts that element's sites, in the structure's order.", "The formation energy is relative to fcc Cu, Cr's fitted energy, black P (measured enthalpies usually start from red P or else from white P, which lies higher) and O₂'s fitted energy.", "Our list of phases has no other structure of this formula, so none was compared.", "r²SCAN binds monovalent Cu in oxides too weakly against divalent Cu and the metal, by about 0.1 eV for each Cu atom in our test against measurement. So it makes Cu₂O unstable against CuO and Cu, though the real one is stable.", "Its gap is called direct or indirect in the zone of the magnetic cell, which is twice as large as the crystal's primitive cell and folds its bands.", "r²SCAN+U can choose the wrong magnetic order, or give one to a crystal that really has none."], "caution": "Some of these results are doubtful; see the notes after them.", "values": {"formation_energy_eV_per_atom": -2.216, "energy_above_hull_meV_per_atom": 4, "band_gap_eV": 1.03, "gap_is_direct": true, "least_direct_gap_eV": 1.03, "density_g_per_cm3": 4.06, "volume_Å3_per_atom": 10.71, "magnetic_order": "antiferromagnetic", "kind_of_order_is_decided_in_this_method": true, "net_moment_μB_per_formula_unit": 0.0, "dimensions_of_bonding": 3, "is_polar": false, "nearest_neighbours_Å": {"P–O": 1.49, "Cr–O": 1.89, "Cu–O": 1.9}, "neighbours": {"Cu1": "6 O (2 at 1.90, 2 at 2.22 and 2 at 2.35 Å, the nearest two 180° apart) [CuO₆ octahedron, uneven bonds, angles 81 to 99°]", "Cu2": "5 O at 1.91 to 2.17 Å [distorted CuO₅ trigonal bipyramid]", "Cr1 and Cr2": "6 O at 1.89 to 2.07 Å [CrO₆ octahedron, angles 80 to 102°]", "P1, P2 and P3": "4 O at 1.49 to 1.57 Å", "O1, O3, O6, O10 and O12": "1 P at 1.54 to 1.57 Å, 1 Cu at 2.00 to 2.22 Å and 1 Cr at 1.95 to 2.05 Å", "O2 and O9": "1 P at 1.56 to 1.57 Å and 2 Cr at 2.00 to 2.07 Å", "O4": "1 P at 1.49 Å and 1 Cu at 1.90 Å (P–O–Cu 151°)", "O5, O7 and O11": "1 P at 1.49 to 1.52 Å and 1 Cr at 1.89 to 1.91 Å (P–O–Cr 146 to 158°)", "O8": "1 P at 1.55 Å and 2 Cu at 1.91 and 2.35 Å"}, "shortest_distances_of_other_pairs_Å": {"Cr–Cr": 2.98, "Cu–Cr": 3.08, "Cu–Cu": 3.65}, "lowest_mixture_of_other_formulas": [{"formula": "Cu5Cr2O2(PO4)4", "space_group": "C2/m", "share_of_atoms": 0.392, "formation_energy_eV_per_atom": -1.939, "structure_is_from": "the Materials Project"}, {"formula": "CrPO4", "space_group": "Imma", "share_of_atoms": 0.324, "formation_energy_eV_per_atom": -2.47, "structure_is_from": "the Materials Project"}, {"formula": "CuCr2(P2O7)2", "space_group": "P2_1/c", "share_of_atoms": 0.284, "formation_energy_eV_per_atom": -2.324, "structure_is_by_analogy": true}], "energy_above_that_mixture_meV_per_atom": 4}, "measured": ["Measured: volume 10.67 Å³/atom (diffraction)."], "structure": {"cell": {"a": 6.23, "b": 7.824, "c": 9.296, "alpha": 106.66, "beta": 107.17, "gamma": 100.71}, "sites": [["Cu", "1a", 0, 0, 0], ["Cu", "2i", 0.288, 0.8182, 0.3008], ["Cr", "2i", 0.0476, 0.7098, 0.5205], ["Cr", "2i", 0.3811, 0.4582, 0.1087], ["P", "2i", 0.097, 0.6047, 0.8371], ["P", "2i", 0.2234, 0.145, 0.7636], ["P", "2i", 0.3994, 0.2377, 0.3694], ["O", "2i", 0.0086, 0.1872, 0.6563], ["O", "2i", 0.078, 0.5537, 0.6582], ["O", "2i", 0.1167, 0.5246, 0.1566], ["O", "2i", 0.1249, 0.8061, 0.9195], ["O", "2i", 0.2042, 0.9424, 0.6981], ["O", "2i", 0.2227, 0.202, 0.9378], ["O", "2i", 0.2497, 0.292, 0.4662], ["O", "2i", 0.287, 0.0347, 0.245], ["O", "2i", 0.3165, 0.5492, 0.922], ["O", "2i", 0.36, 0.739, 0.5014], ["O", "2i", 0.442, 0.3626, 0.2763], ["O", "2i", 0.4545, 0.262, 0.7622]], "relaxed_in": "r²SCAN+U (U = 1 eV on Cr)", "before_relaxation": {"source": "a calculated one from the Open Quantum Materials Database", "space_group": "P-1", "cell": {"a": 6.236, "b": 7.817, "c": 9.286, "alpha": 106.4, "beta": 107.85, "gamma": 100.64}, "sites": [["Cu", "1a", 0, 0, 0], ["Cu", "2i", 0.2843, 0.8206, 0.2965], ["Cr", "2i", 0.0507, 0.7125, 0.5197], ["Cr", "2i", 0.3814, 0.4594, 0.1113], ["P", "2i", 0.0959, 0.6031, 0.837], ["P", "2i", 0.2277, 0.1416, 0.7674], ["P", "2i", 0.397, 0.2368, 0.371], ["O", "2i", 0.0078, 0.179, 0.6562], ["O", "2i", 0.0764, 0.5531, 0.6573], ["O", "2i", 0.1162, 0.5298, 0.1577], ["O", "2i", 0.1255, 0.8045, 0.9228], ["O", "2i", 0.2147, 0.939, 0.707], ["O", "2i", 0.2265, 0.1991, 0.9423], ["O", "2i", 0.2492, 0.2884, 0.4693], ["O", "2i", 0.2802, 0.0361, 0.2393], ["O", "2i", 0.3167, 0.5459, 0.9209], ["O", "2i", 0.3635, 0.748, 0.4989], ["O", "2i", 0.448, 0.3692, 0.2854], ["O", "2i", 0.4573, 0.2584, 0.7637]]}}, "notes_on_the_results": {"notes": ["Through its 6 O, Cu1 shares corners with 2 Cu (Cu–O–Cu 118°), 2 Cr and 6 P. Through its 5 O, Cu2 shares edges with 2 Cr, and corners with 1 Cu (Cu–O–Cu 118°) and 5 P. Through its 6 O, Cr1 shares edges with 1 Cu and 1 Cr, and corners with 6 P. Through its 6 O, Cr2 shares edges with 1 Cu and 1 Cr, and corners with 1 Cu and 6 P. Through its 4 O, P1 shares corners with 2 Cu and 5 Cr. Through its 4 O, P2 shares corners with 3 Cu and 4 Cr. Through its 4 O, P3 shares corners with 3 Cu and 3 Cr.", "The relaxed crystal is itself among the listed phases, one from the Materials Project, and the Materials Project or the COD lists a sample in its space group.", "Occupations of the d shells' natural orbitals, out of 1 for each spin, with U = 1 eV on Cr: Cr1, majority 0.98 × 3, 0.29, 0.26 and minority 0.23, 0.21, 0.10, 0.08 × 2; Cr2, majority 0.98 × 2, 0.97, 0.28, 0.27 and minority 0.23, 0.21, 0.10, 0.09, 0.08.", "The crystal has moments on Cu, which has no U, and in our tests on such compounds the gap in r²SCAN+U was typically a third of HSE06's."]}, "run_times": {"relaxation_and_ground_state": ["The learned potential PET-OMat, first guess at the structure, which DFT may not use (37 atoms): 14 s on 4 vCPUs (AMD EPYC).", "r²SCAN+U single point, 71 runs: from 18 s (37 atoms, 60 k-points, light settings) to 2.3 min (74 atoms, 48 k-points, spin-polarised) on 16 vCPUs, summing to 57 min.", "r²SCAN+U relaxation, 5 runs (spin-polarised): from 61 s (37 atoms, 60 k-points, 6 steps) to 3.6 min (74 atoms, 24 k-points, 7 steps) on 16 vCPUs, summing to 12 min.", "r²SCAN+U single point with band energies, 2 runs (74 atoms, 48 k-points, spin-polarised): 2.7 min (bands at 32 k-points) and 3.8 min (bands at 68 k-points) on 16 vCPUs (AMD EPYC).", "Together these used 20 vCPU-hours."]}}